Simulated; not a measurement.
{"film": "amorphous In–Ga–Zn oxide (In:Ga:Zn = 1:3:2)", "defect": "one added H", "method": "Plane-wave PAW DFT in VASP 6.6.1, with the potentials In_d, Ga_d_GW, Zn, O and H, at 450 eV, in a periodic amorphous cell of about 72 metal atoms, made self-consistent at the one k-point (¼, ¼, ¼). Each run begins with a rough one in PBEsol, which in a charged cell gives a BRMIX warning, as it starts from neutral atoms. Every run is a single point at a structure that r²SCAN relaxed in our DFT code, in a cell that a learned potential had quenched. A defect's structure is a minimum from a search about one site. It needn't be the lowest there, nor its charge the stable one. The cell has one defect for about 100 O, and a uniform background cancels any charge. Its O are matched to the perfect film's by the least movement, which also names any vacant site, and a distance from the defect is from the nearest of that site and its H. r²SCAN and LAK are meta-GGAs, and HSE06 is a screened hybrid. A quadrupole coupling, as NMR sees it, is C_Q = eQV_zz/h, where V_zz is the largest principal value in size of the electric field gradient at the nucleus, with the atoms at rest and no spin. η is that tensor's asymmetry, from 0 to 1, and near 1 the sign of C_Q means little. Q is 2.85783 for ²H, −25.58 for ¹⁷O, 772 for ¹¹⁵In, 107 for ⁷¹Ga and 122 for ⁶⁷Zn, in mb (Pyykkö, Mol. Phys. 116, 1328, 2018), the last good to 8%. The cores are frozen, so their polarisation is left out. The atoms described are any H, any hydroxyl's O, the nearest metal to any H on metal and, where electrons are trapped, the nearby metal or pair of metals whose spheres gain most s electrons in r²SCAN. Beside an H, those must also match the metals that hold the electrons in our DFT code. If that leaves no O or no metal, the most changed one is added, which is that within 4 Å whose 1s level the defect moves most, up or down. In, Ga and Zn count as bonded to O within 2.65, 2.35 and 2.5 Å, and to H within 2.45, 2.2 and 2.25, and H to O within 1.3.", "film's_making": "The film is modelled by 8 cubic, periodic and stoichiometric cells of 168 atoms, with no surface and no hydrogen of their own. A learned potential cooled each from a melt, at 10 K/ps from 1,900 to 700 K, at no pressure. r²SCAN relaxed the cells to zero pressure, though a cube keeps a shear stress of about 1 GPa, and aged them: it put a vacancy (neutral, and +2) or a proton at each O, or a hydride beside each metal atom, relaxed, undid that and relaxed again, and kept any form that was over 0.04 eV lower with no O–O or metal–metal bond. A wider search can still find lower ones. A sputtered or ALD film isn't made so, and its structure may differ.", "known_errors": "Against PySCF's r²SCAN with all electrons in 11 small molecules, the gradients at In, Ga and Zn were on average 10 to 12% too small with the usual potentials, and 2 to 4% with semicore ones, which free the next s and p shells. With either they were about 4% too small at O, and 3% too large at H. In four cells of amorphous InGaZnO₄, semicore potentials raised In's by 10%, Ga's by 9% and Zn's by 4%. No value here is corrected for that. In five defects' cells with the usual potentials, a cutoff of 600 eV or four k-points moved an element's in r²SCAN by under 1% on average. No larger cell was tried, and no second code has repeated a film.", "lab_check": "Against seven measured couplings of Zn, Ga and O in crystalline oxides and hydroxides, r²SCAN's median miss was 20%, which misses our bar of 15%, LAK's 20% and HSE06's 18%. r²SCAN's were 20 to 26% too small at three Ga, 43% at the one Zn, and up to 17% too large at three O. With semicore potentials, which we tried afterwards, its median miss was 18%. We found none at In or H, or in a film.", "series": "Quadrupole couplings: added H atoms in amorphous In–Ga–Zn oxide (In:Ga:Zn = 1:3:2)", "cell": {"name": "cell 3, site 72", "atoms_with_no_defect": "In12 Ga36 Zn24 O96", "side_Å": 12.78, "film's_density_g/cm³": 5.48}, "charge": "−1", "hydrogen_is": "H on metal", "atoms_within_4_Å_of_the_defect_or_described_below,_by_their_numbers_in_this_cell,_xyz_in_Å": "H 168: 0.00 0.00 0.00; Zn 70: -0.70 1.70 -0.35; In 3: 1.79 -0.65 0.39; Ga 45: 0.10 0.62 2.49; O 144: 0.08 1.67 -2.09; O 74: 0.81 -1.28 2.24; O 165: -0.53 2.18 1.51; O 72: 1.65 -1.45 -1.64; In 8: 0.20 -0.30 -2.74; O 80: 1.82 1.07 1.81; Zn 64: -0.92 -1.98 1.76; O 161: -1.82 -0.58 -2.15; O 112: -1.65 -0.24 2.55; O 121: -1.79 -2.66 0.23; O 99: 3.03 1.04 -0.40; O 159: -2.71 1.75 -0.20; Zn 63: -2.98 0.88 1.65; Ga 24: -2.65 -2.00 -1.26; Ga 27: 2.39 2.53 0.82; O 155: 1.03 -3.65 0.02; Ga 22: -3.27 0.81 -1.82; Ga 15: 1.29 -3.24 -1.78; O 100: 1.54 3.59 -0.49", "about_this_form": ["This form came from a search for H on metal, which usually isn't the lowest at this charge: in r²SCAN a hydroxyl beside a metal–metal bond is often lower.", "The film doesn't go back once this defect is undone, so its changes include a lasting rearrangement."], "nuclei": [{"nucleus": "²H of atom 168", "is": "an H on metal", "neighbours_(and_how_many_O_each_metal_has)": "Zn at 1.87 Å (3 O), In at 1.95 Å (5 O); nearest O at 2.68 and 2.70 Å", "C_Q_MHz": {"r²SCAN": 0.037, "LAK": 0.039, "HSE06": 0.039}, "η": {"r²SCAN": 0.02, "LAK": 0.03, "HSE06": 0.02}}, {"nucleus": "¹⁷O of atom 121", "is": "the most changed O within 4 Å", "neighbours_(and_how_many_O_each_metal_has)": "Ga at 1.84 Å (4 O), Zn at 1.88 Å (4 O), Ga at 1.91 Å (5 O)", "from_the_defect_Å": 3.22, "in_the_perfect_film": "Ga at 1.86 Å (4 O), Ga at 1.87 Å (4 O), Zn at 1.90 Å (4 O)", "moved_from_there_Å": 0.21, "in_the_perfect_film_in_r²SCAN": {"C_Q_MHz": 6.15, "η": 0.48}, "C_Q_MHz": {"r²SCAN": 5.22, "LAK": 4.83, "HSE06": 5.42}, "η": {"r²SCAN": 0.53, "LAK": 0.53, "HSE06": 0.54}}, {"nucleus": "⁶⁷Zn of atom 70", "is": "the nearest metal to an H on metal", "neighbours": "O at 1.91, 1.92 and 2.02 Å; H at 1.87 Å; nearest metal Ga at 2.96 Å", "from_the_defect_Å": 1.87, "in_the_perfect_film": "O at 1.93, 1.97, 2.00, 2.10 and 2.38 Å; nearest metal Ga at 3.04 Å", "moved_from_there_Å": 0.28, "in_the_perfect_film_in_r²SCAN": {"C_Q_MHz": 16.9, "η": 0.17}, "C_Q_MHz": {"r²SCAN": -32.8, "LAK": -33.1, "HSE06": -34.2}, "η": {"r²SCAN": 0.84, "LAK": 0.84, "HSE06": 0.79}}], "other_atoms_within_4_Å": {"columns": "the atom (and its neighbours), its distance from the defect in Å, C_Q in MHz in the perfect film in r²SCAN, the same here in r²SCAN, LAK and HSE06, and η here in r²SCAN", "rows": ["In 3 (5 O and 1 H, was 6 O) 1.95 112 162 160 171 0.17", "Ga 45 (5 O) 2.57 -14.6 -13.9 -14.0 -14.3 0.85", "O 144 (InGaZn, was In2Zn) 2.68 4.90 5.39 5.04 5.58 0.28", "O 74 (InGaZn2) 2.70 1.45 1.28 1.31 1.30 0.41", "O 165 (Ga2Zn) 2.71 4.42 4.85 4.66 4.95 0.49", "O 72 (In2Ga, was In3Ga) 2.74 -2.62 4.02 3.81 4.19 0.36", "In 8 (5 O, was 6 O) 2.76 261 182 181 191 0.16", "O 80 (InGa2) 2.78 -4.11 -4.06 -3.89 -4.18 0.73", "Zn 64 (4 O) 2.81 18.7 -22.7 -23.0 -23.8 0.84", "O 161 (InGa2) 2.88 3.15 4.45 4.11 4.67 0.36", "O 112 (InGaZn2) 3.05 -2.04 2.34 2.25 2.42 0.86", "O 99 (InGa2Zn) 3.22 -2.32 -1.97 -1.91 -2.01 0.14", "O 159 (Ga2Zn2) 3.24 3.06 2.88 2.77 2.95 0.82", "Zn 63 (4 O) 3.52 17.3 17.7 17.9 18.0 0.89", "Ga 24 (4 O) 3.55 28.1 33.2 33.4 34.1 0.42", "Ga 27 (5 O) 3.57 -11.4 14.6 14.8 -15.3 0.98", "O 155 (Ga2Zn) 3.80 4.96 4.25 4.03 4.39 0.44", "Ga 22 (5 O) 3.83 23.3 20.2 20.2 20.8 0.94", "Ga 15 (4 O) 3.92 -19.4 -19.9 -20.0 -20.9 0.73", "O 100 (Ga3, was Ga3Zn) 3.94 3.31 4.86 4.53 5.09 0.40"]}, "run_times": ["r²SCAN ground state, with core levels and field gradients, in VASP, 2 runs (168 to 169 atoms): 757 to 1,026 s each on 16 vCPUs (AMD EPYC, Intel Xeon).", "LAK ground state, with core levels and field gradients, in VASP (169 atoms): 903 s on 16 vCPUs (AMD EPYC).", "HSE06 ground state, with core levels and field gradients, in VASP (169 atoms): 3,426 s on 16 vCPUs (Intel Xeon)."]}